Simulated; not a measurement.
{"formula": "Sr2Ru3O8", "space_group": "C2/m", "property": "infrared spectrum", "method": {"name": "r²SCAN, from the harmonic vibrations at Γ and the Born charges, with those charges from Berry phases, and with the electronic permittivity in HSE06", "program": "dft", "known_error": "In our tests of r²SCAN on 200 measured infrared and Raman lines of 41 crystals, half of the frequencies were within 1.6% and nine in ten within 7%, soft ones worst, but no intensity was compared with a measurement; none of those tests was on a magnet."}, "notes": ["In our tests HSE06's electronic permittivity was 5% below the measured one in MnO, and 7 to 25% below PBEsol+U's in four oxides.", "By symmetry, the optical modes are 10Ag + 8Bg, seen in Raman spectra alone; and 7Au + 11Bu, seen in infrared spectra alone.", "The magnetic order has less symmetry than the atoms, and the modes are averaged over its domains, so any splitting that it causes is left out.", "The lines are at their harmonic, transverse frequencies. Stability away from Γ wasn't calculated. Intensities are areas, averaged over directions and for a mole of the formula as it's written. A relative one has the largest as 100, and is null where symmetry forbids the line. Brackets give the direction of the field that is absorbed. Only the main shares of the kinetic energy are given. A line with no motion named may still stretch bonds.", "The remaining notes are on the crystal's structure and ground state.", "r²SCAN can choose the wrong magnetic order, or give one to a crystal that really has none."], "caution": "Some of these results are doubtful; see the notes after them.", "structure": {"cell": {"a": 11.507, "b": 6.345, "c": 5.272, "beta": 110.9}, "sites": [["Sr", "4i", 0.2804, 0, 0.8296], ["Ru", "2a", 0, 0, 0], ["Ru", "4h", 0, 0.2569, 0.5], ["O", "4i", 0.0929, 0, 0.4059], ["O", "4i", 0.3993, 0, 0.529], ["O", "8j", 0.0982, 0.2154, 0.8869]], "relaxed_in": "r²SCAN", "starting_structure": "a calculated one, made by putting other elements into a structure from the Materials Project or the Crystallography Open Database and relaxing it with the learned potential PET-OMat"}, "values": {"infrared_active_lines": 18, "strongest_line_cm-1": 470, "its_intensity_km_per_mol": 3532, "total_intensity_km_per_mol": 11891, "highest_polar_longitudinal_frequency_cm-1": 688, "lines": [{"frequency_cm-1": 110, "symmetry": "Bg", "relative_intensity": null, "raman_active": true, "kinetic_energy": "O 59%, Ru 36%"}, {"frequency_cm-1": 126, "symmetry": "Au (∥ b)", "relative_intensity": 1, "raman_active": false, "kinetic_energy": "Sr 62%, Ru 31%"}, {"frequency_cm-1": 133, "symmetry": "Bg", "relative_intensity": null, "raman_active": true, "kinetic_energy": "Sr 57%, Ru 24%, O 19%"}, {"frequency_cm-1": 139, "symmetry": "Bu (⊥ b)", "relative_intensity": 0, "raman_active": false, "kinetic_energy": "Sr 60%, Ru 31%"}, {"frequency_cm-1": 140, "symmetry": "Ag", "relative_intensity": null, "raman_active": true, "kinetic_energy": "Sr 97%"}, {"frequency_cm-1": 146, "symmetry": "Ag", "relative_intensity": null, "raman_active": true, "kinetic_energy": "Sr 98%"}, {"frequency_cm-1": 158, "symmetry": "Bu (⊥ b)", "relative_intensity": 5, "raman_active": false, "kinetic_energy": "Ru 41%, Sr 35%, O 25%"}, {"frequency_cm-1": 184, "symmetry": "Bu (⊥ b)", "relative_intensity": 9, "raman_active": false, "kinetic_energy": "Ru 48%, Sr 38%"}, {"frequency_cm-1": 192, "symmetry": "Bg", "relative_intensity": null, "raman_active": true, "kinetic_energy": "Ru 38%, Sr 32%, O 29%"}, {"frequency_cm-1": 212, "symmetry": "Au (∥ b)", "relative_intensity": 1, "raman_active": false, "kinetic_energy": "Ru 81%"}, {"frequency_cm-1": 236, "symmetry": "Bg", "relative_intensity": null, "raman_active": true, "kinetic_energy": "Ru 56%, O 43%"}, {"frequency_cm-1": 250, "symmetry": "Bu (⊥ b)", "relative_intensity": 0, "raman_active": false, "kinetic_energy": "O 49%, Ru 47%"}, {"frequency_cm-1": 251, "symmetry": "Ag", "relative_intensity": null, "raman_active": true, "kinetic_energy": "O 96%"}, {"frequency_cm-1": 265, "symmetry": "Bg", "relative_intensity": null, "raman_active": true, "kinetic_energy": "O 71%, Ru 24%"}, {"frequency_cm-1": 300, "symmetry": "Bu (⊥ b)", "relative_intensity": 26, "raman_active": false, "kinetic_energy": "O 70%, Ru 27%"}, {"frequency_cm-1": 315, "symmetry": "Au (∥ b)", "relative_intensity": 6, "raman_active": false, "kinetic_energy": "O 95%"}, {"frequency_cm-1": 328, "symmetry": "Ag", "relative_intensity": null, "raman_active": true, "kinetic_energy": "Ru 70%, O 28%"}, {"frequency_cm-1": 370, "symmetry": "Bu (⊥ b)", "relative_intensity": 7, "raman_active": false, "kinetic_energy": "O 55%, Ru 44%"}, {"frequency_cm-1": 384, "symmetry": "Ag", "relative_intensity": null, "raman_active": true, "kinetic_energy": "O 82%, Ru 18%"}, {"frequency_cm-1": 393, "symmetry": "Bg", "relative_intensity": null, "raman_active": true, "kinetic_energy": "O 94%", "motion": "stretches Ru–O"}, {"frequency_cm-1": 414, "symmetry": "Bu (⊥ b)", "relative_intensity": 8, "raman_active": false, "kinetic_energy": "O 89%", "motion": "stretches Ru–O"}, {"frequency_cm-1": 423, "symmetry": "Ag", "relative_intensity": null, "raman_active": true, "kinetic_energy": "O 96%", "motion": "stretches Ru–O"}, {"frequency_cm-1": 433, "symmetry": "Au (∥ b)", "relative_intensity": 5, "raman_active": false, "kinetic_energy": "O 96%", "motion": "stretches Ru–O"}, {"frequency_cm-1": 470, "symmetry": "Au (∥ b)", "relative_intensity": 100, "raman_active": false, "kinetic_energy": "O 77%, Ru 23%", "motion": "stretches Ru–O"}, {"frequency_cm-1": 479, "symmetry": "Bu (⊥ b)", "relative_intensity": 32, "raman_active": false, "kinetic_energy": "O 94%", "motion": "stretches Ru–O"}, {"frequency_cm-1": 500, "symmetry": "Bu (⊥ b)", "relative_intensity": 88, "raman_active": false, "kinetic_energy": "O 78%, Ru 22%", "motion": "stretches Ru–O"}, {"frequency_cm-1": 502, "symmetry": "Bg", "relative_intensity": null, "raman_active": true, "kinetic_energy": "O 89%", "motion": "stretches Ru–O"}, {"frequency_cm-1": 520, "symmetry": "Bg", "relative_intensity": null, "raman_active": true, "kinetic_energy": "O 95%", "motion": "stretches Ru–O"}, {"frequency_cm-1": 521, "symmetry": "Au (∥ b)", "relative_intensity": 18, "raman_active": false, "kinetic_energy": "O 95%", "motion": "stretches Ru–O"}, {"frequency_cm-1": 528, "symmetry": "Ag", "relative_intensity": null, "raman_active": true, "kinetic_energy": "O 96%", "motion": "stretches Ru–O"}, {"frequency_cm-1": 543, "symmetry": "Bu (⊥ b)", "relative_intensity": 5, "raman_active": false, "kinetic_energy": "O 90%", "motion": "stretches Ru–O"}, {"frequency_cm-1": 547, "symmetry": "Ag", "relative_intensity": null, "raman_active": true, "kinetic_energy": "O 99%", "motion": "stretches Ru–O"}, {"frequency_cm-1": 551, "symmetry": "Bu (⊥ b)", "relative_intensity": 17, "raman_active": false, "kinetic_energy": "O 85%", "motion": "stretches Ru–O"}, {"frequency_cm-1": 559, "symmetry": "Au (∥ b)", "relative_intensity": 8, "raman_active": false, "kinetic_energy": "O 95%", "motion": "stretches Ru–O"}, {"frequency_cm-1": 605, "symmetry": "Ag", "relative_intensity": null, "raman_active": true, "kinetic_energy": "O 100%", "motion": "stretches Ru–O"}, {"frequency_cm-1": 620, "symmetry": "Ag", "relative_intensity": null, "raman_active": true, "kinetic_energy": "O 98%", "motion": "stretches Ru–O"}]}, "ground_state": {"method": "r²SCAN", "program": "dft", "energy_above_hull_meV_per_atom": 39, "magnetic_order": "antiferromagnetic"}, "notes_on_the_results": {"notes": ["The second strongest line, at 500 cm⁻¹, is 88% as strong as the strongest, so a small error could make them change places.", "The Born charges, as means over directions and each element's atoms, are 2.72 for Sr, 4.33 for Ru and −2.30 for O.", "The remaining notes are on the crystal's structure and ground state.", "Without a U, the gap in r²SCAN of a compound with moments on an open d shell can be several times too narrow.", "The ground state leaves out spin–orbit coupling, which is strong on Ru, and can change or remove the moments, and with them the order and any gap."]}, "run_times": {"this_property": ["r²SCAN finite-difference Γ-point phonons with their ground state (26 atoms, 126 k-points, spin-polarised): 1.9 h on 16 vCPUs (AMD EPYC).", "r²SCAN single point with Berry-phase polarisation, 40 runs (26 atoms, 168 k-points, spin-polarised): 3.7 to 8.1 min each on 16 vCPUs, summing to 3.9 h.", "HSE06 single point (26 atoms, 24 k-points, spin-polarised): 71 s on 16 vCPUs (AMD EPYC).", "HSE06 DFPT permittivity and Born charges with their ground state (26 atoms, 24 k-points, spin-polarised): 55 min on 32 vCPUs (AMD EPYC).", "Together these used 122 vCPU-hours."]}}